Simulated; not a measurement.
{"formula": "Ca3Si2P4", "space_group": "P2_1/c", "property": "refractive index and optical absorption", "method": {"name": "r²SCAN by independent particles, moved to HSE06's gap, without excitons, local fields, phonons or spin–orbit coupling", "program": "dft", "known_error": "In our tests on 54 crystals with direct gaps over 1.2 eV, it missed the refractive index measured below the gap by 3% on average, while Abbe numbers were about a quarter too high, and absorption near the edge was often only half the measured."}, "notes": ["The onsets share the error of HSE06's gap. In our tests on 150 semiconductors to which it gave 1 to 4 eV, HSE06 missed the measured gap by 0.3 eV on average, and was up to about 1 eV too narrow in ionic ones.", "The remaining notes are on the crystal's structure and ground state.", "The gap in r²SCAN is typically 20 to 30% too narrow, by our tests."], "caution": "Some of these results are doubtful; see the notes after them.", "structure": {"cell": {"a": 7.092, "b": 17.241, "c": 6.931, "beta": 111.77}, "sites": [["Ca", "4e", 0.2168, 0.1837, 0.012], ["Ca", "4e", 0.256, 0.0623, 0.5117], ["Ca", "4e", 0.2613, 0.5581, 0.5046], ["Si", "4e", 0.212, 0.6282, 0.0287], ["Si", "4e", 0.316, 0.7416, 0.9145], ["P", "4e", 0.0102, 0.5615, 0.7563], ["P", "4e", 0.0453, 0.686, 0.2216], ["P", "4e", 0.4927, 0.5681, 0.2389], ["P", "4e", 0.4992, 0.6994, 0.7234]], "relaxed_in": "r²SCAN", "starting_structure": "a calculated one from the Materials Project"}, "values": {"refractive_index_at_long_wavelengths": 2.91, "electronic_permittivity": 8.49, "refractive_index_at_589_nm": 3.4, "refractive_index_at_589_nm_by_polarisation": {"along a": 3.3, "along b": 3.31, "perpendicular to the ab plane": 3.56}, "birefringence_at_long_wavelengths": 0.14, "birefringence_at_589_nm": 0.261, "abbe_number": null, "onset_of_direct_absorption_at_1_per_μm_eV": 2.17, "onset_above_band_gap_eV": 0.65, "onset_of_direct_absorption_at_10_per_μm_eV": 2.53, "direct_absorption_at_589_nm_per_μm": 0.27, "efficiency_of_an_ideal_solar_cell_0.5_μm_thick_by_direct_absorption_percent": 13.2}, "ground_state": {"method": "r²SCAN", "program": "dft", "energy_above_hull_meV_per_atom": 0, "magnetic_order": "none"}, "notes_on_the_results": {"notes": ["Every transition is moved up by 0.38 eV, which makes the least direct gap 1.53 eV, as in HSE06. That is also its band gap.", "The transition across r²SCAN's least direct gap, at Γ, is forbidden or nearly so: its Kane energy 2|p|²/m is under 0.01 eV. The first transition at that point whose mean Kane energy is 1 eV or more lies 0.93 eV higher.", "Direct absorption that is under 1 per μm, but can still matter in a thick piece, begins at the least direct gap of 1.53 eV.", "Some polarisation reaches 1 per μm at 2.15 eV, and at 2.24 eV all of them do, a spread of 0.09 eV. The first polarisation lies at 8° from c and the last perpendicular to the bc plane, 82° apart.", "Up to 9 eV, the mean ε₂, smoothed, has a peak of 13 at 5.0 eV.", "Light of 589 nm lies above the direct gap, so the index there is the real part of a complex one, which we haven't tested and which can change fast with the wavelength. The mean index rises by 0.5462 from 656 to 486 nm, for an Abbe number of 4.4, which doesn't count, since the crystal absorbs at or near those wavelengths.", "Sunlight (AM1.5G) offers 28.1 mA/cm² above the band gap of 1.53 eV, of which a film 500 nm thick on a mirror, with no reflection at its front, absorbs 11.9. With only the radiative loss of a perfect absorber with that gap, a film's efficiency would be 13.2%."]}, "run_times": {"this_property": ["HSE06 single point (36 atoms, 12 k-points): 22 s on 32 vCPUs (AMD EPYC).", "r²SCAN single point with independent-particle optics, 2 runs (36 atoms, 24 k-points): 21 s (1 k-point for the optics, 111 empty bands) and 11 min (207 empty bands) on 16 vCPUs (AMD EPYC).", "Together these used 3.3 vCPU-hours."]}}